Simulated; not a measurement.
{"what": "The passage of one Ne atom from the gas through monolayer h-BN with a single N vacancy.", "series": ["Gases through monolayer h-BN with a single N vacancy (the gas changes)", "Ne through openings in monolayer h-BN (the opening changes)"], "method": "Plane-wave PAW DFT in VASP 6.6.1, with Gaussian smearing of 0.01 eV, and a correction of the energy for the cell's dipole. Structures, and every value that names no other method, are from r²SCAN+rVV10 on Γ alone, at its own lattice constant. Structures, paths and vibrations are on quicker settings (450 eV, coarser grids and softer datasets), and the values under energies are single points at 500 eV. At each minimum and top the next lower total moment was tried too. So was the next higher, if the free guest and the empty sheet have that much, if moments were opposed, or if the gap for turning a spin was under 1.2 eV. Where a low-lying state had two or more unpaired electrons on separate atoms, one start with those opposed was tried as well. The values of HSE06+D3(BJ), rev-vdW-DF2, RPBE+D3(0) are single points at those structures, from r²SCAN+rVV10's lowest spin state and any of another total within 0.4 eV, and not their own minima or saddles. D3 is added by the library dftd3, with no three-body term. The periodic cell is neutral, with one guest, and the sheet free-standing, with no substrate or field. Spin is collinear, with no spin–orbit coupling. Energies are static, with no zero-point or thermal terms, except where they say so.", "search": "The learned potential PET-MAD-S 1.6 proposed the structures. It relaxed the gas from 36 random places and turns within the sheet, each at a fixed height and within 1.9 Å of the defect's middle, and from ten above it. From 2 of the lowest of those in which the gas and the sheet stayed whole, it pulled the gas out to both sides, which gave 2 whole ways through. r²SCAN+rVV10 followed the lowest from end to end, by our own optimiser: each image was relaxed across the path, with a spring to its proposed place, and the saddles of any highest humps were then converged with no spring. A saddle's order was tested only in the gas's own vibrations. Minima were relaxed in r²SCAN+rVV10 with every atom free and the cell fixed. No way was tried on which the gas comes out in pieces or changes atoms with the sheet, and reactions weren't searched for, so a lower route or minimum may exist.", "lab_check": "This kind missed four of its five marks against measurements, in r²SCAN+rVV10, one of them only for want of two rates. The barriers out of bilayer silica's cage for Ar, Kr and Xe are 1% under, 11% over and 22% over those that we infer from release temperatures on Ru (Zhong et al., Adv. Funct. Mater. 29, 1806583), so their rise from Ar to Xe is 57% too steep. Ten wells on graphene are 19% deeper in all than values scaled from graphite's, and neon's twice as deep. Three wells' heights are within 4%. Of twelve measured limits on rates through perfect sheets, ten are met, and for two we have no rate. We found no measured barrier for a known vacancy, boundary or hole, so those are unchecked.", "known_errors": "The search can miss a lower path or minimum. Eight random cases were searched again, harder and from another seed: seven gave the same within 2 meV, and one a top 16% higher. In cells 1.8 times as large, three cases on graphene and h-BN had tops and wells within 7%. The other functionals are at the main one's lattice constant, so part of their spread is strain. In graphene and h-BN, RPBE gains about 0.8 eV for each Å by which the sheet's bonds lengthen in all, which can be most of a low barrier, and rev-vdW-DF2 a third of that. On the chalcogenides that turns the relaxations' noise into up to 0.01 eV, or all of helium's well. ", "definitions": "Energies count from the free, relaxed gas and the empty sheet, unless they say otherwise. The path runs from above the sheet to below it. A height is that of the gas's centre of mass over the sheet's middle plane, as that lies about the opening. A well is a minimum in which the gas is whole, and none of its atoms lies within 1.2 times their covalent radii's sum of one of the sheet's. A minimum that fails that test counts as bonded, but for a noble gas's. The energy that is simply called the well's is that of the lowest before the path's first hump, or where the faces are alike, of any deeper one after its last, whose mirror image would come first. One within the opening is any between the first and last humps, and can lie outside the sheet. The contacts are the shortest, and the tightest for the atoms' covalent radii, and needn't be whole shells. An element's widening is the mean move, away from the gas and within the sheet's plane, of its atom that is nearest to the gas and any up to 0.3 Å further.", "empty_sheet": {"cell": "B36N35", "lattice_constant_A": 2.498, "faces_are_alike": false, "widest_straight_channel_radius_to_the_nuclei_A": 1.39, "buckling_A": 0.51, "cell_moment_muB": {"r²SCAN+rVV10": 1.0, "HSE06+D3(BJ)": 1.0, "rev-vdW-DF2": 1.0, "RPBE+D3(0)": 1.0}, "gap_between_the_cells_levels_at_Γ_eV": {"r²SCAN+rVV10": 1.53, "HSE06+D3(BJ)": 1.85}, "about": "It was relaxed from the lowest form that an earlier search, in our DFT code, had found from starts near the plain cut. One whose atoms have hopped to other sites could be lower.", "largest_move_as_the_opening_relaxed_A": 0.36}, "free_gas": {"moment_muB": 0}, "energies": {"top_over_the_free_gas_eV": {"r²SCAN+rVV10": 6.01, "HSE06+D3(BJ)": 6.22, "rev-vdW-DF2": 5.94, "RPBE+D3(0)": 6.1}, "well_over_the_free_gas_eV": {"r²SCAN+rVV10": -0.061, "HSE06+D3(BJ)": -0.032, "rev-vdW-DF2": -0.04, "RPBE+D3(0)": -0.036}, "top_over_the_well_eV": {"r²SCAN+rVV10": 6.07, "HSE06+D3(BJ)": 6.25, "rev-vdW-DF2": 5.98, "RPBE+D3(0)": 6.14}}, "agreement": {"top_over_the_free_gas": "The 4 functionals span 0.28 eV (5% of r²SCAN+rVV10's value), and agree on the sign.", "well_over_the_free_gas": "The 4 functionals span 0.029 eV (48% of r²SCAN+rVV10's value), and agree on the sign."}, "the_gas's_vibrations_per_cm": {"about": "Harmonic, with the sheet held still, and negative where imaginary. Those under about 100 are within the noise.", "at_the_top": [379, 596], "along_the_path": -280}, "what_zero_point_energy_would_add_to_the_top_eV": 0.06, "rates": {"about": "Passages a second through one opening, from the gas at 1 bar, by harmonic transition-state theory with no tunnelling: the prefactor times exp(−top/kT). The prefactor has the ideal gas's free energy, and its vibrations and zero-point energy, free and at the top, with the sheet held still and soft or imaginary modes taken as at least 50 cm⁻¹. It counts one saddle, however many alike there are, and assumes that the opening is empty, so it's rough, by a factor of ten or more. A method whose rate would exceed that at which the gas arrives at the channel is left out.", "at_25_C": {"the_gas's_entropy_J_per_mol_K": 146, "log10_of_arrivals_per_s": 8.3, "log10_of_the_prefactor_per_s": 5.3, "log10_of_the_rate_per_s": {"r²SCAN+rVV10": -96.3, "HSE06+D3(BJ)": -99.8, "rev-vdW-DF2": -95.1, "RPBE+D3(0)": -97.8}, "spread_in_decades": 4.7}, "at_400_C": {"the_gas's_entropy_J_per_mol_K": 163, "log10_of_arrivals_per_s": 8.1, "log10_of_the_prefactor_per_s": 5.7, "log10_of_the_rate_per_s": {"r²SCAN+rVV10": -39.3, "HSE06+D3(BJ)": -40.9, "rev-vdW-DF2": -38.8, "RPBE+D3(0)": -40.0}, "spread_in_decades": 2.1}}, "well_before_the_top": {"height_A": 2.79, "from_the_axis_A": 2.69, "closest_contacts_A": ["Ne to B 3.28", "Ne to B 3.30", "Ne to N 3.23", "Ne to B 3.37", "Ne to N 3.26", "Ne to N 3.35"], "bader_charge_e": -0.01, "largest_move_of_a_sheet_atom_A": 0.01, "cell_moment_muB": {"r²SCAN+rVV10": 1.0, "HSE06+D3(BJ)": 1.0, "rev-vdW-DF2": 1.0, "RPBE+D3(0)": 1.0}, "gap_between_the_cells_levels_at_Γ_eV": {"r²SCAN+rVV10": 1.53, "HSE06+D3(BJ)": 1.85}}, "top_of_the_path": {"height_A": -0.19, "from_the_axis_A": 0.74, "closest_contacts_A": ["Ne to B 1.74", "Ne to B 2.06", "Ne to B 2.06"], "bader_charge_e": -0.08, "widening_A": {"B": 0.56}, "largest_move_of_a_sheet_atom_A": 1.34, "cell_moment_muB": {"r²SCAN+rVV10": 1.0, "HSE06+D3(BJ)": 1.0, "rev-vdW-DF2": 1.0, "RPBE+D3(0)": 1.0}, "gap_between_the_cells_levels_at_Γ_eV": {"r²SCAN+rVV10": 2.4, "HSE06+D3(BJ)": 3.01}, "energy_of_deforming_the_sheet_alone_eV": 2.52}, "path": {"about": "In r²SCAN+rVV10 on the quicker settings, with the smearing's entropy. Here energies count from the first image, in which the gas is already near the sheet, at about -0.04 eV from the free gas. The images include the saddles that were climbed. The others are only roughly relaxed, on springs, and can lie a few per cent over those. Of two humps that mirror each other only one was climbed.", "images_height_A": [3.17, 2.65, 2.16, 1.69, 1.25, 0.8, 0.36, -0.19, -0.5, -0.96, -1.46, -1.81, -2.33, -2.81, -3.34], "images_eV": [0.0, -0.01, 0.1, 0.51, 1.42, 2.92, 4.76, 6.01, 5.6, 4.14, 2.67, 1.31, 0.32, 0.06, 0.02], "images_cell_moment_muB": [1.0, 1.0, 1.0, 1.0, 1.0, 1.0, 1.0, 1.0, 1.0, 1.0, 1.0, 1.0, 1.0, 1.0, 1.0], "saddles": [{"height_A": -0.19, "eV": 6.01}]}, "structures": {"about": "Cartesian positions in Å, from r²SCAN+rVV10, of the guest and then of 24 of the sheet's atoms about its way.", "cell": [[14.99, 0.0, 0.0], [-7.495, 12.982, 0.0], [0.0, 0.0, 14.0]], "empty": ["B -1.09 0.70 0.12", "B -2.47 2.87 -0.01", "N -1.21 2.14 -0.03", "B 1.24 -3.60 -0.14", "B 0.00 -1.43 -0.36", "N 1.23 -2.14 -0.18", "B 1.09 0.70 0.12", "N 2.39 0.00 0.15", "B 0.00 2.91 -0.06", "N 1.21 2.14 -0.03", "B 2.47 -1.44 0.01", "N 3.73 -2.15 0.04", "B 3.68 0.71 0.13", "B 2.47 2.87 -0.01", "N 3.72 2.15 0.08", "N -2.49 -4.32 -0.08", "N -3.73 -2.15 0.04", "B -3.68 0.71 0.13", "N -2.39 0.00 0.15", "N -3.72 2.15 0.08", "B -1.24 -3.60 -0.14", "N 0.00 -4.33 -0.16", "B -2.47 -1.44 0.01", "N -1.23 -2.14 -0.18"], "well_before_the_top": ["Ne -0.03 -2.69 2.76", "B -1.09 0.70 0.12", "B -2.47 2.87 -0.01", "N -1.21 2.14 -0.03", "B 1.24 -3.60 -0.14", "B 0.00 -1.43 -0.37", "N 1.23 -2.14 -0.19", "B 1.09 0.70 0.12", "N 2.39 0.00 0.14", "B 0.00 2.91 -0.06", "N 1.21 2.14 -0.03", "B 2.47 -1.44 0.00", "N 3.73 -2.15 0.04", "B 3.68 0.71 0.13", "B 2.47 2.87 -0.01", "N 3.72 2.15 0.08", "N -2.49 -4.32 -0.08", "N -3.73 -2.15 0.04", "B -3.68 0.71 0.13", "N -2.39 0.00 0.15", "N -3.72 2.15 0.08", "B -1.24 -3.60 -0.14", "N 0.00 -4.33 -0.16", "B -2.47 -1.44 0.00", "N -1.23 -2.14 -0.19"], "top_of_the_path": ["Ne 0.00 -0.74 -0.37", "B -1.05 0.88 0.36", "B -2.50 2.94 0.40", "N -1.24 2.26 0.56", "B 1.28 -3.72 -0.63", "B 0.00 -1.99 -1.58", "N 1.31 -2.33 -1.01", "B 1.05 0.88 0.36", "N 2.27 0.01 -0.01", "B 0.00 3.00 0.59", "N 1.24 2.26 0.56", "B 2.38 -1.45 -0.44", "N 3.67 -2.14 -0.25", "B 3.61 0.71 0.08", "B 2.50 2.94 0.41", "N 3.70 2.15 0.24", "N -2.50 -4.37 -0.27", "N -3.67 -2.14 -0.25", "B -3.61 0.71 0.08", "N -2.27 0.01 -0.01", "N -3.70 2.15 0.24", "B -1.28 -3.72 -0.63", "N 0.00 -4.42 -0.59", "B -2.38 -1.45 -0.44", "N -1.31 -2.33 -1.01"]}, "run_times": ["r²SCAN+rVV10 relaxations of the perfect sheet's unit in VASP, at eight lattice constants (2 atoms): 412 s on 8 vCPUs (AMD EPYC).", "r²SCAN+rVV10 relaxation in VASP, with any trials of other spin states, 4 runs (71 to 72 atoms): 1,248 to 8,945 s each on 16 vCPUs (AMD EPYC, Intel Xeon).", "a search for resting places and paths, by the learned potential PET-MAD-S 1.6 (72 atoms): 397 s on 8 vCPUs (AMD EPYC).", "r²SCAN+rVV10 relaxation of one image across its path, in VASP, 15 runs (72 atoms): 448 to 2,111 s each on 16 vCPUs (AMD EPYC, Intel Xeon).", "r²SCAN+rVV10 search for a saddle in VASP, with the guest's vibrations and any trials of other spin states there (72 atoms): 3,326 s on 16 vCPUs (AMD EPYC).", "single points in VASP, with any trials of other spin states, by r²SCAN+rVV10, rev-vdW-DF2, RPBE+D3(0), 3 runs (71 to 72 atoms): 803 to 1,129 s each on 16 vCPUs (AMD EPYC, Intel Xeon).", "single points in VASP, with any trials of other spin states, by r²SCAN+rVV10, HSE06+D3(BJ), 3 runs (71 to 72 atoms): 540 to 955 s each on 32 vCPUs (AMD EPYC).", "single points in VASP, with any trials of other spin states, by r²SCAN+rVV10 (71 atoms): 714 s on 16 vCPUs (AMD EPYC).", "single points in VASP, with any trials of other spin states, by r²SCAN+rVV10, rev-vdW-DF2, RPBE+D3(0) (1 atoms): 207 s on 8 vCPUs (AMD EPYC).", "single points in VASP, with any trials of other spin states, by r²SCAN+rVV10, HSE06+D3(BJ) (1 atoms): 106 s on 8 vCPUs (Intel Xeon).", "single points in VASP, with any trials of other spin states, by r²SCAN+rVV10 (1 atoms): 58 s on 8 vCPUs (AMD EPYC)."]}